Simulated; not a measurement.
{"what": "Decomposition of Ru(CO)5 in the gas", "formula": "RuC5O5", "about": "The first step by which one uncharged molecule falls into two, in the gas, which competes with atomic layer deposition. Routes of several steps, chains of radicals, reactions between molecules and those on surfaces weren't searched, and any of them can be far faster. The molecule is a precursor, a co-reactant or a possible by-product of a cycle that deposits a conductor, and may never have been made. Formulas show which atoms are joined, and no multiple bonds.", "method": {"program": "The DFT code, in Gaussian basis sets, with all electrons and scalar relativity (X2C), but for the values that are marked as in plane waves.", "search": "The learned potential OrbMol-v2 searched each species' shapes, conformers and spins. It also ranked the breaking of every bond outside a ring, and the usual eliminations, in which an atom or group moves through a ring of up to six to another that then leaves. It sought the saddles of up to six with low products. DFT followed the loss of each ligand from a metal, and what the potential found likeliest of the rest. Retro-ene steps, those that break two bonds of a ring, and most within one alkyl group weren't searched.", "structures": "The lowest few forms of each low spin, and the saddles, were relaxed in PBE0-D3(BJ), which also gave the harmonic vibrations. That used x2c-TZVPPall on C and H, and the energies' basis on other atoms.", "energies": "Single points on those structures, each with a search for lower electronic states, in x2c-TZVPPall (quadruple zeta from K on) with added diffuse functions, and with no counterpoise correction. Open shells are unrestricted, and so is a singlet where that lowers it. Each species has the spin that is lowest in ωB97M-V, which is the main method, and a saddle has the molecule's. ωB97M(2) is a double hybrid, which can fail badly for a partly filled d shell.", "CCSD(T)": "On restricted Hartree–Fock orbitals, in x2c-TZVPPall, plus MP2's change on going to x2c-QZVPPall with added diffuse functions. Hf to Hg instead have cc-pwCVTZ-PP and cc-pwCVQZ-PP, with core potentials. The valence is correlated, with any shells just under it. It isn't extrapolated to a complete basis.", "plane_waves": "Four functionals that are used on metals' surfaces are shown for comparison, and enter no rate. They are PAW single points on the same structures and spins, with 10 Å or more between periodic images, and cutoffs centred on 510 or 570 eV. RPBE has no dispersion, and optB88-vdW is close kin to rev-vdW-DF2, so their agreement shows little.", "thermal_terms": "An ideal gas of rigid rotors with unscaled harmonic vibrations, in one conformer. The entropy of modes under about 100 cm⁻¹ is damped by Grimme's formula. All the methods share these terms, and the spin–orbit shift.", "charges_and_bond_orders": "Intrinsic charges come from the DFT code's own form of intrinsic atomic orbitals, and bond orders are Wiberg–Mayer indices in similar orbitals.", "rates": "A channel with a saddle has transition-state theory's rate, with no tunnelling. One without is a rough ceiling, as no path was calculated: the equilibrium constant, times the rate at which its products would rejoin at every collision of hard spheres 5 Å across. That ceiling and kT/h cap every channel. A barrier to rejoining, a change of spin or the need to line up can make the real rate lower by powers of ten. Each is then slowed to 100 Pa of N2 by Lindemann and Hinshelwood's formula, with strong collisions and harmonic states. They're forward rates alone, and an error of 10 kJ/mol changes one 8-fold at 300 °C. The shared entropies' error can be tenfold too, and isn't in the spread."}, "check_against_measurements": "On 25 measured binding enthalpies of neutral ligands (mostly CO on transition metals, and amines and ethers on group 13), ωB97M-V is off by a mean of 13 kJ/mol (12%), and misses the marks that were set beforehand. Against 5 measured rates of silanes' and aluminium alkyls' eliminations at high pressure, the rates were off by a mean factor of 18.1 in ωB97M-V, 19.8 in PBE0-D3(BJ) and 86.0 in r²SCAN-D4. As free-energy barriers, in ωB97M-V, 8 differences between them of over 0.2 eV (0.68 on average) were 29% off, and 100% had the right sign. So ωB97M-V missed our pass mark (tenfold, with differences under 50% off and 85% right in sign). No transition metal's rate was checked, nor the slowing at low pressure.", "searched": {"starts_of_the_molecule": 26, "channels_ranked_by_the_learned_potential": 3, "saddles_sought": 0, "saddles_that_it_found": 0}, "channels": [{"reaction": "Ru(CO)5 → Ru(CO)4 + CO", "how": "a ligand leaves the metal", "products_less_the_molecule": {"enthalpy_at_298_K_kJ_per_mol": {"ωB97M-V": 125.8, "PBE0-D3(BJ)": 140.5, "r²SCAN-D4": 145.1, "ωB97M(2)": 138.5, "CCSD(T)": 124.1}, "agreement": "They agree on its sign, and span 21 kJ/mol, or 17% of ωB97M-V's.", "the_same_in_plane_waves": {"rev-vdW-DF2": 133.8, "r²SCAN+rVV10": 147.4, "optB88-vdW": 127.4, "RPBE": 105.9}, "PBE0-D3(BJ)_entropy_at_298_K_and_1_bar_J_per_mol_K": 164}, "ceiling_on_the_forward_rate_at_300_°C": {"log10_per_s_in_100_Pa_of_N2": {"ωB97M-V": 5.0, "PBE0-D3(BJ)": 4.4, "r²SCAN-D4": 4.2, "ωB97M(2)": 4.5, "CCSD(T)": 5.1}, "in_ωB97M-V": {"at_high_pressure": {"log10_per_s": 7.1, "Arrhenius_energy_kJ_per_mol": 124, "log10_of_the_prefactor_per_s": 18.4}, "log10_of_the_share_of_10_Pa_of_this_reactant_that_this_step_alone_would_split_at_equilibrium": 0.0}}}], "these_channels_together": {"conditions": "10 Pa of the vapour in 100 Pa of N2. In ωB97M-V at 300 °C the fastest is Ru(CO)5 → Ru(CO)4 + CO, which has only a ceiling. It's for single molecules, with no oligomer counted.", "fastest_of_them_at_300_°C": "the same in every method", "log10_of_the_ceiling_on_the_forward_rate_per_s": {"100 °C": {"ωB97M-V": 0.8, "PBE0-D3(BJ)": -1.1, "r²SCAN-D4": -1.8, "ωB97M(2)": -0.9, "CCSD(T)": 0.9}, "200 °C": {"ωB97M-V": 3.6, "PBE0-D3(BJ)": 2.6, "r²SCAN-D4": 2.2, "ωB97M(2)": 2.8, "CCSD(T)": 3.7}, "300 °C": {"ωB97M-V": 5.0, "PBE0-D3(BJ)": 4.4, "r²SCAN-D4": 4.2, "ωB97M(2)": 4.5, "CCSD(T)": 5.1}, "400 °C": {"ωB97M-V": 5.8, "PBE0-D3(BJ)": 5.4, "r²SCAN-D4": 5.2, "ωB97M(2)": 5.4, "CCSD(T)": 5.8}}, "spread_across_methods_in_powers_of_ten": {"100 °C": 2.7, "200 °C": 1.5, "300 °C": 0.9, "400 °C": 0.6}, "°C_at_which_the_ceiling_on_the_forward_rate_reaches_0.01_per_s": {"ωB97M-V": 45, "PBE0-D3(BJ)": 85, "r²SCAN-D4": 95, "ωB97M(2)": 80, "CCSD(T)": 45}, "°C_at_which_Ru(CO)5 → Ru(CO)4 + CO_alone_would_split_1%_of_10_Pa_of_its_reactant_at_equilibrium": {"ωB97M-V": 120, "PBE0-D3(BJ)": 170, "r²SCAN-D4": 180, "ωB97M(2)": 160, "CCSD(T)": 115}}, "species": [{"species": "Ru(CO)5", "spin_in_ωB97M-V": "singlet", "spins_relaxed_in_DFT": ["singlet"], "in_PBE0-D3(BJ)": {"ligands": [{"ligand": "CO", "count": 5, "distances_Å": {"Ru–C": [1.942]}, "summed_bond_order": 0.77, "intrinsic_charge_e": -0.14}], "centre's_charge_e": {"intrinsic": 0.52, "Bader": 0.72}, "dipole_moment_D": 0.0, "highest_filled_level_eV": -7.12, "orbital_gap_eV": 5.68, "zero_point_energy_kJ_per_mol": 108.5, "entropy_at_298_K_J_per_mol_K": 442, "atoms_Å": "Ru 0.000 0.000 0.000; C 0.788 -1.744 -0.332; O 1.249 -2.766 -0.526; C 1.714 0.652 0.638; O 2.714 1.033 1.011; C -1.713 -0.653 -0.638; O -2.713 -1.034 -1.011; C 0.005 1.351 -1.395; O 0.008 2.143 -2.212; C -0.794 0.394 1.728; O -1.258 0.625 2.741"}}, {"species": "Ru(CO)4", "spin_in_ωB97M-V": "singlet", "spins_relaxed_in_DFT": ["singlet"], "in_PBE0-D3(BJ)": {"ligands": [{"ligand": "CO", "count": 2, "distances_Å": {"Ru–C": [1.939]}, "summed_bond_order": 0.83, "intrinsic_charge_e": -0.02}, {"ligand": "CO", "count": 2, "distances_Å": {"Ru–C": [1.909]}, "summed_bond_order": 0.94, "intrinsic_charge_e": -0.09}], "centre's_charge_e": {"intrinsic": 0.21, "Bader": 0.61}, "atoms_Å": "Ru 0.000 0.000 0.000; C 0.989 0.893 1.409; O 1.563 1.342 2.278; C 1.534 -0.043 -1.136; O 2.371 0.105 -1.895; C -0.979 -1.199 -1.167; O -1.544 -1.962 -1.789; C -1.559 1.048 0.343; O -2.418 1.795 0.395"}}, {"species": "CO", "spin_in_ωB97M-V": "singlet", "in_PBE0-D3(BJ)": {"bond_lengths_Å": {"C–O": [1.12]}, "atoms_Å": "C 0.000 0.000 0.000; O -1.112 0.001 -0.160"}}], "relaxed_again_in_plane_waves": {"method": "From the same search, relaxed in rev-vdW-DF2 with the spin held, and with vibrations by finite differences. Its entropy is harmonic, at 1 bar, with softer modes raised to 50 cm⁻¹.", "species": [{"species": "Ru(CO)5", "in_rev-vdW-DF2": {"spin": "singlet", "entropy_at_298_K_J_per_mol_K": 469, "wavenumbers_cm⁻¹_(imaginary_as_negative)": "40 41 77 78 80 83 84 313 314 319 372 373 417 424 440 442 459 486 487 526 599 600 1990 1992 2015 2021 2104", "unsettled_with_a_force_of_eV_per_Å": 0.07}}]}, "run_times": ["search over shapes, conformers and spins, with the learned potential OrbMol-v2, 3 runs (2 to 11 atoms): 9 to 59 s each on 4 vCPUs (AMD EPYC, Intel Xeon).", "rev-vdW-DF2 relaxations and vibrations in plane waves, in the DFT code (11 atoms): 1,138 s on 8 vCPUs (AMD EPYC).", "single points in four functionals in plane waves, in the DFT code, 4 runs (2 to 11 atoms): 57 to 192 s each on 8 vCPUs (AMD EPYC).", "PBE0-D3(BJ) relaxations and vibrations, in the DFT code (11 atoms): 188 s on 8 vCPUs (AMD EPYC).", "single points in four functionals, with PBE0's charges and bond orders, in the DFT code (11 atoms): 86 s on 8 vCPUs (AMD EPYC).", "survey of the ways to fall apart, with the learned potential OrbMol-v2 (11 atoms): 55 s on 4 vCPUs (AMD EPYC).", "PBE0 single points without and with spin–orbit coupling, in the DFT code, 3 runs (2 to 11 atoms): 4 to 15 s each on 4 vCPUs (AMD EPYC).", "CCSD(T) in a triple-zeta basis, and MP2 in a quadruple-zeta one, in the DFT code, 2 runs (9 to 11 atoms): 110 to 311 s each on 16 vCPUs (AMD EPYC).", "PBE0-D3(BJ) relaxations and vibrations, in the DFT code, 2 runs (2 to 9 atoms): 9 to 425 s each on 4 vCPUs (AMD EPYC).", "single points in four functionals, with PBE0's charges and bond orders, in the DFT code, 2 runs (2 to 9 atoms): 7 to 184 s each on 4 vCPUs (AMD EPYC).", "CCSD(T) in a triple-zeta basis, and MP2 in a quadruple-zeta one, in the DFT code (2 atoms): 4 s on 4 vCPUs (AMD EPYC)."]}